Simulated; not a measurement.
{"formula": "CsK2BiCl6", "space_group": "C2/c", "property": "relaxed structure and formation energy", "method": {"name": "r²SCAN+rVV10", "program": "dft"}, "notes": ["The values with spin–orbit coupling rest on a further run, with no atom moved. All the others leave it out. In our tests on four compounds of Pb, formation energies lay 0.12 eV per atom below measured enthalpies on average without the coupling, and 0.03 below with it.", "The hull is built from a list of measured and predicted phases of these elements, in the same method. Most of those were relaxed by a learned potential and then loosely by DFT, which in a few left the potential's cell as it was.", "Without spin–orbit coupling, which lowers free atoms of Tl, Pb, Bi and Po, the cohesive energy is too high.", "A label such as K1 counts that element's sites, in the structure's order.", "The formation energy is relative to bcc Cs, bcc K, rhombohedral Bi and Cl₂ molecules.", "Our list of phases has no other structure of this formula, so none was compared.", "Without spin–orbit coupling, the gap in r²SCAN+rVV10 of a compound of Pb, Bi or Po can be far wider than the real one, as it is in PbTe and Bi₂Te₃.", "With spin–orbit coupling a gap in r²SCAN+rVV10 is usually too narrow, so it needn't be nearer the real one than the gap without."], "caution": "Some of these results are doubtful; see the notes after them.", "values": {"formation_energy_eV_per_atom": -1.945, "energy_above_hull_meV_per_atom": 0, "cohesive_energy_eV_per_atom": 3.25, "band_gap_eV": 4.26, "gap_is_direct": true, "least_direct_gap_eV": 4.26, "density_g_per_cm3": 3.41, "volume_Å3_per_atom": 30.84, "magnetic_order": "none", "formation_energy_with_spin_orbit_eV_per_atom": -1.9, "band_gap_with_spin_orbit_eV": 3.17, "least_direct_gap_with_spin_orbit_eV": 3.19, "dimensions_of_bonding": 3, "is_polar": false, "nearest_neighbours_Å": {"Bi–Cl": 2.68, "K–Cl": 3.05, "Cs–Cl": 3.49}, "neighbours": {"Cs": "11 Cl at 3.49 to 4.12 Å", "K1": "8 Cl (7 at 3.06 to 3.35 and 1 at 3.80 Å)", "K2": "8 Cl at 3.05 to 3.69 Å", "Bi1 and Bi2": "6 Cl at 2.68 to 2.75 Å [BiCl₆ octahedron, angles 87 to 96°]", "Cl1 and Cl2": "1 Bi at 2.68 to 2.72 Å, 2 K at 3.06 to 3.43 Å and 3 Cs at 3.49 to 3.91 Å", "Cl3": "1 Bi at 2.72 Å, 2 K at 3.08 and 3.35 Å and 3 Cs (1 at 3.51, 1 at 3.62 and 1 at 4.12 Å)", "Cl4 and Cl5": "1 Bi at 2.69 to 2.70 Å, 3 K (2 at 3.05 to 3.29 and 1 at 3.69 to 3.80 Å) and 1 Cs at 3.54 to 3.61 Å", "Cl6": "1 Bi at 2.75 Å and 4 K at 3.19 to 3.28 Å"}, "lowest_mixture_of_other_formulas": [{"formula": "K2BiCl5", "space_group": "Pnma", "share_of_atoms": 0.533, "formation_energy_eV_per_atom": -1.835, "structure_is_from": "Alexandria"}, {"formula": "Cs3BiCl6", "space_group": "P4_2/m", "share_of_atoms": 0.333, "formation_energy_eV_per_atom": -1.982, "structure_is_from": "our own calculations"}, {"formula": "KCl", "space_group": "Fm-3m", "share_of_atoms": 0.133, "formation_energy_eV_per_atom": -2.288, "structure_is_from": "the Materials Project"}], "energy_above_that_mixture_meV_per_atom": -1}, "measured": ["Measured at an unlisted temperature: a = 25.653 Å, b = 7.799 Å, c = 12.874 Å and β = 99.24° (Benachenhou et al., Journal of Solid State Chemistry, 1986; COD 1004083). The relaxed volume is 2.9% smaller. In the measured cell, the relaxed fractional coordinates put every atom within 0.23 Å of its measured place.", "Measured: volume 31.78 Å³/atom (diffraction)."], "structure": {"cell": {"a": 25.567, "b": 7.695, "c": 12.699, "beta": 99.02}, "sites": [["Cs", "8f", 0.0513, 0.2298, 0.9293], ["K", "8f", 0.1584, 0.1863, 0.6418], ["K", "8f", 0.1609, 0.3203, 0.2988], ["Bi", "4c", 0.25, 0.25, 0], ["Bi", "4e", 0, 0.2829, 0.25], ["Cl", "8f", 0.0596, 0.2631, 0.443], ["Cl", "8f", 0.066, 0.0414, 0.186], ["Cl", "8f", 0.065, 0.4619, 0.6971], ["Cl", "8f", 0.1738, 0.0173, 0.9264], ["Cl", "8f", 0.1707, 0.4687, 0.0261], ["Cl", "8f", 0.2496, 0.3885, 0.8004]], "relaxed_in": "r²SCAN+rVV10", "before_relaxation": {"source": "a measured one from the Crystallography Open Database", "space_group": "C2/c", "cell": {"a": 25.653, "b": 7.799, "c": 12.874, "beta": 99.24}, "sites": [["Cs", "8f", 0.0512, 0.2363, 0.9307], ["K", "8f", 0.1568, 0.1906, 0.6244], ["K", "8f", 0.1622, 0.3129, 0.3004], ["Bi", "4c", 0.25, 0.25, 0], ["Bi", "4e", 0, 0.2786, 0.25], ["Cl", "8f", 0.0589, 0.2653, 0.44], ["Cl", "8f", 0.0643, 0.0405, 0.1845], ["Cl", "8f", 0.0642, 0.469, 0.6991], ["Cl", "8f", 0.1733, 0.0274, 0.9229], ["Cl", "8f", 0.1725, 0.4665, 0.0292], ["Cl", "8f", 0.2497, 0.3906, 0.8061]]}}, "notes_on_the_results": {"notes": ["DFT reaches this structure both by itself and after a learned potential has taken the relaxation's first steps. No distortion of lower symmetry was looked for, except any that an order of spins or orbitals brings, so the crystal may be unstable against one.", "The relaxed crystal is itself among the listed phases, one from the Materials Project, and the Materials Project or the COD lists a sample in its space group.", "No moments survive from a start with parallel spins.", "The band gap is direct, at the zone-boundary point k = (1, 0, 0). The valence bands are as high at a point near k = (1, 0.23, 0), to within 0.01 eV. Here k is in the reciprocal axes of the conventional cell.", "Its band edges weren't searched for again with spin–orbit coupling, so its gap with that may be too wide."], "on_the_method": {"known_error": "On compounds with a large volume per atom in our tests, it missed measured formation enthalpies by 0.06 eV per atom and volumes by 1.7% on average. Its competing phases and elements may have used any of our builds. Put on one zero, their energies agreed within 0.13 meV per atom in nine of ten, but about one magnetic run in fifty ended in another state."}}, "run_times": {"relaxation_and_ground_state": ["The learned potential PET-MAD, first guess at the structure, which DFT may not use (40 atoms): 14 s on 4 vCPUs (AMD EPYC).", "r²SCAN+rVV10 single point, 4 runs (40 atoms): from 9 s (6 k-points) to 24 s (36 k-points) on 16 vCPUs (AMD EPYC), summing to 70 s.", "r²SCAN+rVV10 relaxation, 2 runs (40 atoms, 5 steps): 14 s (9 k-points) and 20 s (6 k-points) on 16 vCPUs (AMD EPYC).", "r²SCAN+rVV10 single point with band energies, 3 runs (40 atoms, 9 k-points): from 10 s (bands at 13 k-points) to 27 s (bands at 19 k-points) on 16 vCPUs (AMD EPYC), summing to 59 s.", "r²SCAN+rVV10+SOC single point with band energies (40 atoms, 6 k-points, bands at 10 k-points): 46 s on 16 vCPUs (AMD EPYC).", "Together these used 57 vCPU-minutes."]}}